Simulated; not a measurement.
{"formula": "Tl2AgCuBr6", "space_group": "P2_1/c", "property": "plasma frequency and Fermi velocity", "method": {"name": "r²SCAN+U+rVV10 (U = 3 eV on Cu)", "program": "The DFT code and BoltzTraP2 26.3.1", "known_error": "In our tests on 28 metals, its plasma frequencies missed the measured ones by 13% in the median and were mostly too high, most of all in the magnets Fe and FeSn, at 1.7 and 2.6 times the measured."}, "notes": ["BoltzTraP2 interpolated the bands from 275 irreducible k-points. The sums over the Fermi surface are at 300 K, without spin–orbit coupling. The plasma frequency is Drude's, unscreened. All electrons are taken to have one mean free path λ, which isn't calculated. Correlations that make electrons heavier are left out."], "caution": "The crystal's structure or ground state is in some doubt; see the notes after the results.", "values": {"plasma_frequency_eV": 1.73, "rms_fermi_velocity_1e5_m_per_s": 4.03, "resistivity_times_mean_free_path_1e-16_ohm_m2": 68.4, "lowest_plasma_frequency_eV": 1.2, "highest_plasma_frequency_eV": 1.95, "resistivity_times_mean_free_path_along_best_axis_1e-16_ohm_m2": 54.5, "resistivity_times_mean_free_path_along_worst_axis_1e-16_ohm_m2": 137}, "structure": {"cell": {"a": 7.177, "b": 7.231, "c": 12.79, "beta": 122.63}, "sites": [["Tl", "4e", 0.2643, 0.0418, 0.7524], ["Ag", "2a", 0, 0, 0], ["Cu", "2d", 0.5, 0, 0.5], ["Br", "4e", 0.196, -0.008, 0.2373], ["Br", "4e", 0.2469, 0.6957, 0.0188], ["Br", "4e", 0.3235, 0.228, 0.0204]], "relaxed_in": "r²SCAN+U+rVV10 (U = 3 eV on Cu)", "starting_structure": "a calculated one from the Alexandria database"}, "ground_state": {"method": "r²SCAN+U+rVV10", "program": "dft", "energy_above_hull_meV_per_atom": 29, "magnetic_order": "none"}, "notes_on_the_results": {"notes": ["The plasma frequency is 1.95 eV along b, 1.94 at 4° from a and 1.20 at 4° from the normal to the ab plane, with a root mean square of 1.73. On their own k-mesh, these sums have 0.20 states per eV and atom at the Fermi level.", "The resistivity times λ is 54.5 × 10⁻¹⁶ Ω m² along b, 55.0 at 3° from a and 137 at 3° from the normal to the ab plane, with a harmonic mean of 68.4.", "The remaining notes are on the crystal's structure and ground state.", "The crystal comes out as a metal with its U, which suits insulators: a U favours moments, and an order of charges or orbitals that would open a gap can be missed."]}, "run_times": {"this_property": ["r²SCAN+U+rVV10 single point with band energies, 5 runs (20 atoms, 168 k-points): from 35 s (bands at 48 k-points) to 2.0 min (bands at 320 k-points) on 16 vCPUs (Intel Xeon), summing to 7.2 min.", "BoltzTraP2, band interpolation and Boltzmann transport, 3 runs (20 atoms, 5 bands): from 2 s (48 irreducible k-points) to 2 s (275 irreducible k-points) on 4 vCPUs (AMD EPYC), summing to 6 s.", "Together these used 1.9 vCPU-hours."]}}